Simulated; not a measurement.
{"formula": "Ni2PdPt", "space_group": "Cmmm", "property": "electric field gradients and quadrupole couplings", "method": {"name": "r²SCAN", "program": "our DFT code", "known_error": "These runs use our DFT code's usual PAW data, as the ground state did."}, "notes": ["The gradients are for atoms at rest. Vzz is the tensor's principal value of largest size. A coupling is the size of eQVzz/h, for the isotope's tabulated quadrupole moment Q (Stone, IAEA, INDC(NDS)-0833, 2021).", "Spin–orbit coupling is left out, which can move the gradients at and beside Pt. In our tests it moved some heavy elements' by next to nothing, and Bi's in Bi₂Se₃ by over half.", "We haven't compared a gradient at Pt with measurement, so the known error doesn't cover it.", "The gradients are those of the magnetic state, whose order, uneven filling of the orbitals or slight distortion can give a site a gradient or an asymmetry that the structure's symmetry forbids. Where it makes a site's atoms differ, the largest is given. An NQR line leaves out the hyperfine field of that order, which would split it.", "The remaining notes are on the crystal's structure and ground state.", "r²SCAN can give a metal moments that are too large, or that the real one lacks, and can choose the wrong order."], "caution": "Some of these results are doubtful; see the notes after them.", "values": {"sites": {"Ni": {"Vzz_1e21_V_per_m2": 1.89, "asymmetry": 0.0, "isotope": "61Ni", "quadrupole_coupling_size_MHz": 7.39, "highest_NQR_line_MHz": 3.7}, "Pd": {"Vzz_1e21_V_per_m2": 0.92, "asymmetry": 0.82, "isotope": "105Pd", "quadrupole_coupling_size_MHz": 14.7, "highest_NQR_line_MHz": 4.01}, "Pt": {"Vzz_1e21_V_per_m2": 4.85, "asymmetry": 0.19, "Vzz_axis": "along b"}}}, "structure": {"cell": {"a": 5.409, "b": 7.162, "c": 2.696}, "sites": [["Ni", "4e", 0.25, 0.25, 0], ["Pd", "2c", 0.5, 0, 0.5], ["Pt", "2d", 0, 0, 0.5]], "relaxed_in": "r²SCAN", "starting_structure": "a calculated one from the Alexandria database"}, "ground_state": {"method": "r²SCAN", "program": "our DFT code", "energy_above_hull_meV_per_atom": 18, "magnetic_order": "ferromagnetic"}, "notes_on_the_results": {"notes": ["By Löwdin's projections in our DFT code, Pt's d orbitals hold 9.05 electrons, and dxy + dx²−y² − (dxz + dyz)/2 − dz² is −0.06, with z along the axis of Vzz. These counts move charge from anions to cations, so they compare only between sites with like neighbours, and to about 0.03 electron. A positive imbalance makes Vzz more positive, but uneven p orbitals, which aren't counted, often outweigh it.", "The gradient at Pd and Pt is what is left of large parts that cancel. In our repeats of gradients over 0.3 × 10²¹ V/m² that passed our other checks, our DFT code's and VASP's sizes differed by over a quarter at 3 of 36 sites of Pd.", "The gradient at Ni is less sure than the known error says. In our repeats of gradients over 0.3 × 10²¹ V/m² that passed our other checks, our DFT code's and VASP's sizes differed by over a quarter at 17 of 48 sites of Ni, against 4% of the sites of most other elements.", "At Ni and Pd, a coarser mesh of k-points may change the gradient by up to a quarter, or by 0.04 × 10²¹ V/m² where it is small.", "Where the asymmetry is near 1, Vzz's sign and axis say little."]}, "run_times": {"this_property": ["Our DFT code, r²SCAN single point with electric field gradients (4 atoms, 19,404 k-points, spin-polarised): 2.4 min on 16 vCPUs (Intel Xeon).", "Our DFT code, r²SCAN single point with electric field gradients on a coarser k-mesh as a check (4 atoms, 7,776 k-points, spin-polarised): 40 s on 16 vCPUs (Intel Xeon).", "Our DFT code, r²SCAN single point (4 atoms, 3,888 k-points, spin-polarised): 48 s on 16 vCPUs (AMD EPYC).", "Together these used 62 vCPU-minutes."]}}